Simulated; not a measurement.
{"formula": "CuAu7Al2", "space_group": "I4/mmm", "property": "plasma frequency and Fermi velocity", "method": {"name": "r²SCAN", "program": "The DFT code and BoltzTraP2 26.3.1", "known_error": "In our tests on 28 metals, its plasma frequencies missed the measured ones by 13% in the median and were mostly too high, most of all in the magnets Fe and FeSn, at 1.7 and 2.6 times the measured."}, "notes": ["BoltzTraP2 interpolated the bands from 741 irreducible k-points. The sums over the Fermi surface are at 300 K, without spin–orbit coupling. The plasma frequency is Drude's, unscreened. All electrons are taken to have one mean free path λ, which isn't calculated. Correlations that make electrons heavier are left out."], "structure": {"cell": {"a": 4.2, "c": 19.859}, "sites": [["Cu", "2a", 0, 0, 0], ["Au", "2b", 0, 0, 0.5], ["Au", "4d", 0, 0.5, 0.25], ["Au", "8g", 0, 0.5, 0.0958], ["Al", "4e", 0, 0, 0.3278]], "relaxed_in": "r²SCAN", "starting_structure": "a calculated one from the Alexandria database"}, "values": {"plasma_frequency_eV": 7.32, "rms_fermi_velocity_1e5_m_per_s": 11.0, "resistivity_times_mean_free_path_1e-16_ohm_m2": 10.5, "lowest_plasma_frequency_eV": 7.3, "highest_plasma_frequency_eV": 7.37, "resistivity_times_mean_free_path_along_best_axis_1e-16_ohm_m2": 10.3, "resistivity_times_mean_free_path_along_worst_axis_1e-16_ohm_m2": 10.9}, "ground_state": {"method": "r²SCAN", "program": "dft", "energy_above_hull_meV_per_atom": 36, "magnetic_order": "none"}, "notes_on_the_results": {"notes": ["The plasma frequency is 7.30 eV in the ab plane and 7.37 along c, with a root mean square of 7.32. On their own k-mesh, these sums have 0.30 states per eV and atom at the Fermi level.", "The resistivity times λ is 10.3 × 10⁻¹⁶ Ω m² in the ab plane and 10.9 along c, with a harmonic mean of 10.5."]}, "run_times": {"this_property": ["r²SCAN single point with band energies (10 atoms, 256 k-points, bands at 60 k-points): 22 s on 4 vCPUs (AMD EPYC).", "r²SCAN single point with band energies, 6 runs (10 atoms, 256 k-points): from 8 s (bands at 119 k-points) to 36 s (bands at 320 k-points) on 16 vCPUs, summing to 2.0 min.", "BoltzTraP2, band interpolation and Boltzmann transport, 4 runs (10 atoms, 8 bands): from 15 s (302 irreducible k-points) to 24 s (60 irreducible k-points) on 4 vCPUs (AMD EPYC), summing to 83 s.", "Together these used 40 vCPU-minutes."]}}